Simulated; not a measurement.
{"formula": "Sr2GdOsO6", "space_group": "P2_1/c", "property": "magnetic ground state among collinear orders", "method": {"name": "r²SCAN", "program": "dft", "known_error": "On compounds whose moments are Gd's in our tests, it told rightly whether a magnet has a net moment or is an antiferromagnet in 74 of 88, and gave a net moment to 14 of the 68 antiferromagnets. Its competing phases and elements may have used any of our builds. Put on one zero, their energies agreed within 0.13 meV per atom in nine of ten, but about one magnetic run in fifty ended in another state."}, "notes": ["The moments are spins alone, and a site's is that within a sphere whose radius is about 0.4 of its atom's shortest bond. That holds only a third to three quarters of a 4d or 5d ion's spin.", "A label such as O1 counts that element's sites, in the structure's order.", "The values with spin–orbit coupling rest on a further run, with no atom moved and the spins started along c. All the others leave it out.", "The magnetic orders were compared without spin–orbit coupling, which is strong on Os, and can change which is lowest."], "caution": "Some of these results are doubtful; see the notes after them.", "values": {"magnetic_order": "antiferromagnetic", "kind_of_order_is_decided_in_this_method": true, "net_moment_μB_per_formula_unit": 0.0, "site_moments_μB": {"Gd": [6.82, -6.82], "Os": [1.38, -1.38], "O1": [0.11, -0.11], "O2": [0.1, -0.1], "O3": [0.09, -0.09]}, "with_spin_orbit": {"sizes_of_spin_moments_μB": {"Gd": 6.79, "Os": 1.33}}, "without_it_on_the_same_k_points": {"sizes_of_spin_moments_μB": {"Gd": 6.82, "Os": 1.38}}, "list_of_orders": [{"order": "the ground state's order (spins opposed in all of the Os–Os pairs at 5.81 Å, half at 5.82 Å, half at 5.85 Å, all at 5.88 Å and 2/3 of the Gd–Os pairs at 4.13 Å)", "energy_meV_per_magnetic_atom": -38}, {"order": "spins opposed in none of the Os–Os pairs at 5.81 Å, all at 5.82 Å, all at 5.85 Å, none at 5.88 Å and 2/3 of the Gd–Os pairs at 4.13 Å", "energy_meV_per_magnetic_atom": -38}, {"order": "spins opposed in none of the Os–Os pairs at 5.81 Å, half at 5.82 Å, half at 5.85 Å, all at 5.88 Å and 2/3 of the Gd–Os pairs at 4.13 Å", "energy_meV_per_magnetic_atom": -36}, {"order": "Gd opposed to Os (spins opposed in none of the Os–Os pairs at 5.81 Å, none at 5.82 Å, none at 5.85 Å, none at 5.88 Å and all of the Gd–Os pairs at 4.13 Å)", "energy_meV_per_magnetic_atom": -26}, {"order": "parallel spins", "energy_meV_per_magnetic_atom": 0}]}, "structure": {"cell": {"a": 5.806, "b": 5.879, "c": 10.048, "beta": 124.88}, "sites": [["Sr", "4e", 0.26, 0.0386, 0.7506], ["Gd", "2a", 0, 0, 0], ["Os", "2d", 0.5, 0, 0.5], ["O", "4e", 0.1893, 0.0226, 0.2687], ["O", "4e", 0.2709, 0.6952, 0.0408], ["O", "4e", 0.3523, 0.229, 0.0437]], "relaxed_in": "r²SCAN", "starting_structure": "a calculated one from the Open Quantum Materials Database"}, "ground_state": {"method": "r²SCAN", "program": "dft", "energy_above_hull_meV_per_atom": 0}, "notes_on_the_results": {"notes": ["By their coarse meshes of k-points, the list's energies can be several meV off.", "Os spins are opposed in all of the Os–Os pairs at 5.81 Å and in half at 5.82 Å. Gd spins are opposed in all of the Gd–Gd pairs at 5.81 Å and in half at 5.82 Å. The spins form alternating (111) layers, 2.9 Å apart.", "This is the lowest state found from 20 collinear starts. The list's distances and energies, per Gd or Os atom, are from rougher runs with fewer k-points, on the structure relaxed from parallel spins. With the full k-points, and relaxed only where that promised a gain, this state lies 38 meV per Gd or Os atom below parallel spins. Relaxing this order promised next to no gain, so its structure is the one to which the parallel start relaxed. The list leaves out further states, from −35 up.", "Without a U, the gap in r²SCAN of a compound with moments on an open d shell can be several times too narrow."]}}